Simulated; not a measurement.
{"formula": "NaB(OH)4", "space_group": "P2_12_12_1", "property": "a calculation that gave no result", "of": {"calculation": "Bader's analysis"}, "method": {"name": "Bader's analysis, for the crystal as relaxed in r²SCAN", "program": "dft"}, "notes": ["The remaining notes are on the crystal's structure and ground state.", "The gap in r²SCAN is typically 20 to 30% too narrow, by our tests."], "structure": {"cell": {"a": 5.328, "b": 6.484, "c": 9.432}, "sites": [["Na", "4a", 0.0433, 0.2206, 0.2286], ["H", "4a", 0.0053, 0.7311, 0.7836], ["H", "4a", 0.1578, 0.2174, 0.9377], ["H", "4a", 0.1799, 0.8985, 1.0018], ["H", "4a", 0.2166, 0.445, 0.5932], ["B", "4a", 0.0234, 0.5092, 0.9399], ["O", "4a", 0.1025, 0.7009, 0.8699], ["O", "4a", 0.1089, 0.5157, 0.0893], ["O", "4a", 0.1341, 0.3279, 0.8681], ["O", "4a", 0.2467, 0.0108, 0.0599]], "relaxed_in": "r²SCAN", "starting_structure": "a calculated one from the Open Quantum Materials Database"}, "ground_state": {"method": "r²SCAN", "program": "dft", "energy_above_hull_meV_per_atom": 0, "magnetic_order": "none"}, "notes_on_the_results": {"notes": ["The DFT code has no result, since this run didn't finish."]}, "run_times": {"this_calculation": ["r²SCAN single point with Bader charges, stopped by an error, 3 runs (40 atoms, 120 k-points): 93 s to 1.9 min each on 16 vCPUs (AMD EPYC), summing to 5.2 min."]}}